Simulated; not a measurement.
{"formula": "LaCuSe2", "space_group": "P2_1/c", "property": "doping limits", "method": {"name": "r²SCAN supercells of the charged native defects, at one k-point, corrected for their size, and set against HSE06's band edges", "program": "VASP 6.6.1, with our DFT code for the band edges and the permittivity, and pydefect 0.10.1 for the correction", "known_error": "Where two crystals' limits differed by 0.75 eV or more, the one with the lower value had reached the higher measured carrier density in 26 of 26 p-type pairs, mostly against three oxides, and 36 of 47 n-type ones, and in wide gaps the limits can be too hopeful by 0.7 eV or more."}, "notes": ["The limits are from vacancies of La, Cu and Se; interstitial La, Cu and Se; the antisites Se on La, Se on Cu, La on Se, La on Cu, Cu on Se and Cu on La. Net charges are in brackets, with any spin. With its electrons paired, each is taken at its usual charges, or, if it has none, at growing charges of both signs, up to one that is too great for it, and beyond 4 only as far as its ions' full charges lead. Unpaired electrons are tried where one of those states has a level for them. A listed state needn't be the defect's stable one anywhere in the gap, and at a high charge may include carriers that the host traps beside it. The supercell has 48 atoms, and its images lie 10.2 Å apart. There, at one mean-value k-point, away from Γ, VASP relaxed 85 defect structures with PBEsol, and then, with r²SCAN, each defect's best at each charge that it held. A relaxation stops, often at its first step in the second functional, once it is predicted to gain under 4 meV more in the first or 8 meV in the second, and that gain is counted. One that runs out of steps may have up to 50 meV left. The size correction (after Kumagai and Oba) uses a static permittivity of 17 to 21 by axis.", "A limit is the Fermi level at which the first of these native defects costs nothing, and says nothing of whether a dopant dissolves or is shallow.", "The remaining notes are on the crystal's structure and ground state.", "r²SCAN puts Cu's and Ag's filled d levels too high, so such a compound's gap is typically 0.6 to 1.1 eV too narrow, and can close."], "values": {"host_band_gap_eV": 1.72, "p_type_limit_above_valence_band_eV": 0.0, "n_type_limit_below_conduction_band_eV": 0.96, "growth_for_these_limits": "the best for each doping"}, "structure": {"cell": {"a": 6.853, "b": 7.596, "c": 7.24, "beta": 97.26}, "sites": [["La", "4e", 0.191, 0.0503, 0.2999], ["Cu", "4e", 0.4314, 0.6571, 0.452], ["Se", "4e", 0.0901, 0.7249, 0.4985], ["Se", "4e", 0.4088, 0.1144, 0.7229]], "relaxed_in": "r²SCAN", "starting_structure": "a measured one from the Crystallography Open Database"}, "ground_state": {"method": "r²SCAN", "program": "our DFT code", "energy_above_hull_meV_per_atom": 0, "magnetic_order": "none"}, "notes_on_the_results": {"notes": ["Aligned by the mean electrostatic potential, HSE06's valence-band top lies 0.42 eV below r²SCAN's, and its conduction-band bottom 0.09 eV above r²SCAN's, whose gap is 1.21 eV with the supercell's settings. The chemical potentials are bounded by the crystal's competing phases, calculated in our DFT code with r²SCAN at 0 K. Any lower form of its own formula is ignored.", "p-type limit: 0.00 eV, counted from the valence-band top into the gap. With the Fermi level there, interstitial Cu (+) costs nothing. By HSE06's edges that is too near the edge to tell whether p-type doping is hindered. This is in the growth that favours p-type doping most, with chemical potentials, counted from the elements at 0 K, of −5.42 eV for La, −0.10 eV for Cu and −0.32 eV for Se, in equilibrium with solid Cu₃Se₂ from the Materials Project and solid La₁₀Se₁₉ from the Materials Project.", "In that growth, with the Fermi level at the valence-band top, the formation energies, in the order in which the donors would pin it, are 0.00 eV for interstitial Cu (+), 1.45 eV for the Se vacancy (2+), 2.63 eV for interstitial La (3+), 4.46 eV for La on Se (5+), 2.19 eV for La on Cu (2+), 4.69 eV for La on Se (4+, spin 1/2), 3.77 eV for interstitial La (2+, spin 1/2), 5.78 eV for La on Se (3+), 2.63 eV for Cu on Se (+), 3.04 eV for Se on La (+), 6.54 eV for La on Se (2+, spin 1/2), 3.51 eV for La on Cu (+, spin 1/2) and 6.59 eV for La on Se (+, spin 1). For a lower form of interstitial La (3+), a lower form of La on Se (+, spin 1) and Cu on Se (3+) there is only a rough estimate from PBEsol, by which each would pin the Fermi level later. Interstitial Cu (+) has 4 Se at 2.35 to 2.67 Å and 2 Cu at 2.53 to 2.72 Å, and one Cu atom has moved 1.4 Å away from it.", "n-type limit: 0.96 eV, counted from the conduction-band bottom into the gap. With the Fermi level there, the Cu vacancy (−) costs nothing. This is in the growth that favours n-type doping most, with chemical potentials, counted from the elements at 0 K, of −4.95 eV for La, 0.00 eV for Cu and −0.61 eV for Se, in equilibrium with elemental Cu and solid La₂Se₃ (structure by analogy).", "In that growth, with the Fermi level at the conduction-band bottom, the formation energies, in the order in which the acceptors would pin it, are −0.96 eV for the Cu vacancy (−), −1.08 eV for the La vacancy (3−), −0.40 eV for Cu on La (2−), 0.77 eV for Se on La (5−), 0.77 eV for Se on La (4−, spin 1/2), 0.43 eV for the La vacancy (2−, spin 1/2), 0.88 eV for Se on La (3−), 0.55 eV for Cu on La (−, spin 1/2), 1.26 eV for interstitial Se (2−), 1.40 eV for Se on La (2−, spin 1/2), 2.63 eV for the Se vacancy (2−), 1.59 eV for interstitial Se (−, spin 1/2), 1.81 eV for Se on La (−), 2.30 eV for Cu on Se (−), 2.79 eV for the Se vacancy (−, spin 1/2), 10.14 eV for La on Se (3−) and 8.13 eV for La on Se (−). Where a defect costs more at a greater charge, by these energies it never takes that charge with the Fermi level in the gap. Around the Cu vacancy (−), its 4 nearest Se (at first 2.46 to 2.64 Å away) move about 0.1 Å outwards, and its nearest Cu (at first 2.63 Å away) moves about 0.05 Å outwards.", "Se on La (3+), Se on La (2+), Se on Cu (3+), Se on Cu (+) and Se on Cu (2+) are left out, since each doesn't hold that charge here, and takes electrons from the valence band or from distant atoms. La on Se (2−), Cu on Se (3−) and Cu on Se (2−) are left out, since each doesn't hold that charge here, and gives electrons to the conduction band or to distant atoms. Whether a defect holds a charge was tested only in PBEsol or r²SCAN, so a state that is left out might be held with the Fermi level between r²SCAN's band edge and HSE06's. The p-type limit lies beyond r²SCAN's own band edge, so such a state could pin the Fermi level sooner. A hole or an electron in a wide orbital that is made of a band's own states is taken to move with that band's edge from r²SCAN to HSE06. The formation energies above include that change, which is 0.85 eV for Se on La (+), 0.42 eV for the La vacancy (2−, spin 1/2), 0.18 eV for La on Se (−) and 0.36 eV for La on Se (3−)."]}, "run_times": {"this_property": ["Our DFT code, r²SCAN single point (16 atoms, 36 k-points): 19 s on 4 vCPUs (AMD EPYC).", "Our DFT code, HSE06 single point with band energies (16 atoms, 40 k-points, bands at 1 k-point): 4.7 min on 16 vCPUs (AMD EPYC).", "Our DFT code, r²SCAN single point with band energies (16 atoms, 60 k-points, bands at 4 k-points): 26 s on 4 vCPUs (AMD EPYC).", "Our DFT code, r²SCAN DFPT Γ-point phonons, permittivity and Born charges with their ground state (16 atoms, 60 k-points, further k-points of its own for the field's response): 4.2 min on 16 vCPUs (AMD EPYC).", "pydefect, finite-size charge corrections, 117 runs: 2 to 3 s each on 4 vCPUs, summing to 4.6 min.", "Its runs, timed or not, include those on the perfect crystal, and any on an element, but not those behind its hull of competing phases."]}}